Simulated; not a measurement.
{"what": "The least recoil energy that knocks SiO₃ off a surface, as in sputtering and in the ion step of plasma atomic layer etching", "surface": "bare β-Si₃N₄(10-10), then modified (2 N replaced by 3 O: 8 in the cell, or 6.0 per nm²)", "kick": "It's given to the group SiO₃, led by its Si, with ligands that it shared with its neighbours, along the outward normal. All its atoms get the same velocity, whereas a real collision usually hits one. Of a recoil of the Si alone, only 37% would be the motion of the group as a whole, so its threshold could be quite different.", "series": "Other records change the material, its ending, the modifier, its coverage, the kicked atoms or the angle.", "method": "Born–Oppenheimer molecular dynamics in plane-wave PAW DFT, with r²SCAN in VASP, a cutoff of 400 eV and no dipole correction. It has Γ alone, Gaussian smearing of 0.08 eV, whose free energy it follows, and the PAW files H, N, O and Si.", "search": "The kicked atoms are given one common velocity, and the rest start still, at 0 K. Velocity Verlet moves them on VASP's forces, with no thermostat and a time step that keeps each move under about 0.1 Å. As bonds stretch, the electrons are solved again from spin-polarised starts, and a lower state is taken. A trial near the threshold then goes back to about where that state became the lower. The energy that it still gains is added to the outward motion of the kicked atoms and their ligands. A trial ends once the leading atom has turned back, or has come clear, with whatever it carries, by 2.5 Å more than the covalent radii's sum and at least 4 Å, or by 0.8 Å less once it's over the whole slab and pulled by under 0.2 eV/Å. One that does neither in 1.6 ps or 700 steps, or that nears the slab's next image, counts as not leaving. One that is clear counts as leaving if it has energy to spare. That is its kinetic energy along the normal, less the binding that remains and the numerical drift of the total energy, of which a hot molecule, or one with atoms that weren't kicked, is charged only its rise's share. The binding comes from the slab and the fragment calculated apart, each neutral and as it stands. Kicks are tried until one that takes it off and one that doesn't lie within 6%. That assumes that a stronger kick never does less, which can fail where the atom runs into others or can take them with it. Where that seemed likely, a weaker kick was tried too.", "limits": "This is one site and one direction, and counts only the first flight. What leaves is taken to be neutral, and the electrons stay in their lowest state that was found. Their total spin is free to change, which a real flight may be too quick for, and would then cost more. There are no vibrations, which would spread the threshold, and no spin–orbit coupling, which would lower it for a heavy open-shell atom. It isn't the ion energy at which sputtering begins, since an ion passes on only part of its energy, and that has to be turned outwards.", "check_against_measurements": "Three thresholds in r²SCAN were checked against electron-beam damage. A threshold's largest part is the energy to free an atom, which was checked by 24 elements' cohesive energies, without zero-point or spin–orbit terms. In r²SCAN those are a mean of 0.36 eV (6%) off, and the differences between elements 0.51 eV (25%), of which 94% have the right sign. The three thresholds meet the marks that were set beforehand, and those differences miss theirs, of 20%. Neither check has a surface of this sort, so it's unchecked.", "slab": "H₁₂N₃₂O₂₄Si₃₆, over 132 Å². The slab was cut from the bulk crystal, with six planes of Si. Its lowest layers are held at the bulk's places, and their cut bonds are capped with H. Its top was annealed with the learned potential PET-MAD-S 1.6, and r²SCAN+rVV10 then chose among several forms. Of the surface before its modification: This is the cleaved face, on which half of the threefold Si atoms have sunk towards a fourth N. It has states in the gap. The modified layer is the lowest, in r²SCAN+rVV10 in our DFT code, of those that learned potentials proposed after 20,338 trial structures. A plasma leaves a layer that is less ordered, and often thicker. Its lattice is r²SCAN+rVV10's, from our DFT code. Its free atoms were relaxed in r²SCAN in VASP, to a largest force of 0.03 eV/Å.", "threshold_in_r²SCAN": {"eV": 28.9, "between_eV": [28.12, 29.67], "found": "as the middle of those two kicks, to within 2.7%", "the_Si_leaves_just_above_it_as": "SiO"}, "the_kicked_atoms": {"about": "In r²SCAN, before the kick. Bonds are judged by distance, up to 1.25 times the covalent radii's sum, but none is counted between a compound's cations, and only one for an H on a non-metal. Bader's charges scatter by about 0.1 e between like atoms.", "kicked_mass_Da": 76.1, "depth_of_the_Si_under_the_highest_atom_Å": 2.42, "bonds_to_the_rest_Å": {"Si–O": [1.61], "O–Si": [1.62, 1.62, 1.66]}, "bonds_within_the_group_Å": {"Si–O": [1.61, 1.63, 1.64]}, "in_the_way": "Going straight, a kicked O would pass 1.45 Å from Si 51. They're 1.62 Å apart at rest, and their covalent radii sum to 1.77. So it probably has to squeeze past, and the threshold may not be a measure of its bonds alone.", "Bader_charges_e": {"the_kicked_Si": 3.24, "the_whole_group": -1.63, "mean_of_the_atoms_that_hold_it": {"O": -1.64, "Si": 3.17}}, "the_slab's_gap_on_these_k_points_eV": 4.75}, "frozen_removal_energy": {"about": "The energy to take the kicked atoms far away with every atom frozen, theirs and the slab's, as single points on the r²SCAN structure. The slab and the free atoms are each neutral, and each the lowest that a few starting spins led to. The other methods start from r²SCAN's electronic states, and only rVV10 has long-range dispersion. Nothing relaxes, so it's more than a desorption energy.", "eV": {"r²SCAN": 20.98, "r²SCAN+rVV10": 21.39, "PBEsol": 20.24, "RPBE": 18.0, "HSE06": 21.36}, "the_methods": "agree that it costs energy", "spread_eV": 3.39, "spread_%_of_r²SCAN's": 16.1, "moments_in_r²SCAN_μB": {"free SiO₃": 2, "the slab that is left": 0.17}}, "trials_in_r²SCAN": [{"kick_eV": 28.12, "outcome": "the Si turned back", "kicked_atoms_that_the_Si_left_behind": ["O", "O"], "after_fs": 348, "steps_calculated": 187, "highest_rise_of_the_group's_centre_Å": 5.64, "gained_by_changes_of_spin_state_eV": 0.02, "drift_of_the_total_energy_%_of_the_kick": 0.9}, {"kick_eV": 29.67, "outcome": "SiO leaves", "kicked_atoms_that_the_Si_left_behind": ["O", "O"], "after_fs": 205, "steps_calculated": 135, "highest_rise_of_the_group's_centre_Å": 5.94, "kinetic_energy_along_the_normal_eV": 0.54, "binding_that_remains_eV": 0.13, "spare_eV": 0.4, "gained_by_changes_of_spin_state_eV": 0.01, "drift_of_the_total_energy_%_of_the_kick": 0.1}], "the_slowest_flight_that_left": {"about": "In r²SCAN, after the kick of 29.67 eV. The rise, the kinetic energy and the pull are along the normal, for the centre of mass of the kicked atoms with any ligands that hung on them, less any that have broken away. Their moment is that within the PAW spheres, which hold only part of it.", "columns": ["fs", "rise_Å", "kinetic_energy_eV", "the_cell's_potential_energy_eV", "pull_back_eV_per_Å", "moment_μB"], "rows": [[6.35, 0.54, 25.3, 4.0, 11.9, 0.0], [13.17, 1.05, 19.37, 8.84, 11.0, 0.0], [20.13, 1.5, 14.78, 11.92, 8.94, 0.0], [29.11, 2.01, 10.78, 14.39, 7.21, 0.0], [39.53, 2.51, 7.26, 17.77, 7.44, 0.01], [53.08, 3.0, 3.64, 21.57, 6.8, 0.22], [78.81, 3.51, 0.59, 22.41, -1.0, 0.01], [117.92, 4.84, 1.05, 21.76, -1.29, 0.35], [119.51, 4.87, 1.09, 21.76, -1.37, 0.3], [127.41, 5.02, 1.12, 21.64, 1.25, 0.16], [164.07, 5.51, 0.39, 21.73, 0.75, 0.0]], "hardest_pull_eV_per_Å": 11.97, "at_a_rise_of_Å": 0.62, "as_SiO_comes_clear": {"angle_from_the_normal_deg": 59, "kinetic_energy_of_its_sideways_motion_eV": 1.56, "kinetic_energy_of_its_rotation_and_vibration_eV": 0.62, "kinetic_energy_of_the_slab_eV": 4.94, "largest_move_of_an_atom_of_the_slab_Å": 3.47}}, "tests_of_the_method": {"The frozen removal energy in r²SCAN on a shifted 2×2 mesh": {"eV": 21.0, "difference_eV": 0.02, "difference_%": 0.1}}, "structure": {"about": "In Å, with atoms counted from 0.", "cell": [[11.558, 0.0, 0.0], [-1.572, 11.451, 0.0], [0.0, 0.0, 22.2]], "symbols": ["Si", "Si", "Si", "Si", "Si", "Si", "N", "N", "N", "N", "N", "N", "N", "N", "N", "N", "N", "N", "N", "N", "N", "N", "N", "N", "Si", "Si", "Si", "Si", "Si", "Si", "Si", "Si", "Si", "Si", "Si", "Si", "H", "H", "H", "H", "H", "H", "H", "H", "H", "H", "H", "H", "N", "Si", "Si", "Si", "N", "N", "Si", "Si", "Si", "N", "N", "Si", "Si", "Si", "N", "N", "Si", "Si", "Si", "N", "N", "O", "N", "Si", "Si", "Si", "N", "N", "Si", "Si", "Si", "N", "O", "O", "O", "O", "O", "O", "O", "O", "O", "N", "O", "O", "O", "O", "O", "O", "O", "O", "O", "O", "O", "O", "O", "O"], "positions": [[8.683, 2.225, 3.477], [10.872, 0.317, 3.477], [6.495, 4.134, 3.477], [-0.071, 9.859, 3.477], [2.118, 7.951, 3.477], [4.306, 6.042, 3.477], [5.232, 0.477, 3.956], [5.848, 10.02, 3.956], [3.044, 2.386, 3.956], [8.037, 8.111, 3.956], [10.225, 6.203, 3.956], [0.855, 4.294, 3.956], [7.058, 2.571, 3.975], [9.247, 0.663, 3.975], [4.87, 4.48, 3.975], [9.863, 10.205, 3.975], [0.493, 8.297, 3.975], [2.681, 6.388, 3.975], [3.159, 9.145, 4.179], [5.348, 7.237, 4.179], [0.971, 11.054, 4.179], [7.536, 5.328, 4.179], [9.725, 3.42, 4.179], [0.355, 1.511, 4.179], [2.614, 10.729, 4.629], [4.802, 8.82, 4.629], [1.998, 1.186, 4.629], [6.991, 6.912, 4.629], [9.18, 5.004, 4.629], [-0.19, 3.095, 4.629], [6.138, 1.516, 4.997], [6.754, 11.059, 4.997], [3.95, 3.425, 4.997], [8.943, 9.15, 4.997], [-0.427, 7.242, 4.997], [1.761, 5.333, 4.997], [4.838, 0.961, 3.159], [5.454, 10.504, 3.159], [2.649, 2.87, 3.159], [7.642, 8.595, 3.159], [9.831, 6.686, 3.159], [0.461, 4.778, 3.159], [8.768, 2.326, 2.0], [10.956, 0.417, 2.0], [6.58, 4.234, 2.0], [0.014, 9.96, 2.0], [2.203, 8.051, 2.0], [4.391, 6.142, 2.0], [7.227, 0.57, 5.953], [2.957, 10.967, 7.837], [7.934, 1.304, 7.31], [0.994, 8.871, 9.293], [6.838, 2.323, 8.154], [9.435, -1.298, 5.983], [5.044, 9.013, 7.825], [9.401, -1.301, 7.74], [3.131, 6.85, 9.25], [6.718, 8.848, 8.23], [5.077, 2.503, 5.956], [-0.07, 12.867, 7.602], [5.177, 2.459, 7.679], [-1.183, 10.754, 9.403], [4.439, 3.922, 8.277], [-1.497, 8.243, 5.959], [-5.894, 18.683, 7.842], [-1.516, 8.252, 7.703], [-7.788, 16.467, 9.284], [-2.111, 9.773, 8.302], [-4.225, 18.466, 8.208], [-6.038, 18.48, 6.24], [0.686, 6.316, 5.956], [-3.711, 16.856, 7.86], [0.639, 6.298, 7.683], [-5.526, 14.691, 9.404], [0.107, 7.873, 8.212], [2.854, 4.38, 5.964], [-2.512, 13.81, 7.214], [2.813, 4.236, 7.692], [-3.427, 12.67, 9.536], [2.171, 5.752, 8.302], [-1.701, 14.835, 6.249], [-4.612, 13.589, 10.258], [-4.535, 15.802, 8.758], [0.766, 12.683, 6.235], [4.199, 5.903, 10.075], [0.334, 14.368, 8.122], [2.064, 7.841, 10.029], [-2.126, 16.757, 8.209], [-6.828, 17.541, 8.522], [8.872, 0.247, 8.338], [-2.327, 11.652, 10.228], [-3.871, 16.575, 6.267], [4.085, 7.829, 8.375], [4.413, 1.096, 8.226], [-6.742, 15.515, 10.143], [1.885, 10.009, 8.562], [4.432, 10.441, 8.304], [4.95, 8.949, 6.224], [-4.025, 13.727, 6.691], [2.798, 10.81, 6.245], [-0.165, 9.682, 10.154], [-1.586, 12.501, 7.039], [-2.56, 13.894, 8.839], [-0.065, 11.821, 8.833]], "held_atoms": [0, 1, 2, 3, 4, 5, 6, 7, 8, 9, 10, 11, 12, 13, 14, 15, 16, 17, 18, 19, 20, 21, 22, 23, 24, 25, 26, 27, 28, 29, 30, 31, 32, 33, 34, 35, 36, 37, 38, 39, 40, 41, 42, 43, 44, 45, 46, 47], "kicked_atoms": [49, 95, 93, 96], "direction_of_the_kick": [0, 0, 1], "moves_of_over_0.2_Å_by_the_end_of_the_trial_at_29.67_eV": {"Si 49": [0.81, -2.3, 7.17], "Si 51": [0.42, 0.35, 1.29], "N 52": [0.09, -0.13, 0.16], "Si 54": [0.12, 0.41, -0.09], "Si 55": [0.21, -0.01, 0.1], "Si 56": [0.14, 0.34, -0.24], "Si 60": [0.32, 0.3, -0.08], "N 62": [0.19, 0.11, -0.03], "Si 73": [0.06, -0.04, 0.2], "N 79": [0.13, 0.11, -0.13], "O 84": [-0.02, 0.19, -0.2], "O 85": [0.28, 0.0, 0.16], "O 86": [-0.15, -0.03, -0.29], "O 88": [0.04, 0.15, 0.2], "O 90": [0.17, 0.03, -0.15], "O 92": [0.08, 0.59, 0.16], "O 93": [0.52, -5.44, 6.29], "O 95": [0.18, -0.65, 3.41], "O 96": [0.25, 0.47, -0.38], "O 99": [-0.33, -0.12, -0.07], "O 100": [0.08, 0.3, 0.32], "O 101": [0.14, 0.07, 0.18], "O 103": [0.3, -0.19, -0.12]}}, "run_times": ["r²SCAN relaxation in VASP (104 atoms): 189 s on 32 vCPUs (AMD EPYC).", "single point in VASP (r²SCAN), 5 runs (100 to 104 atoms): 77 to 586 s each on 32 vCPUs (AMD EPYC).", "single points of a free atom or molecule in VASP, in several spin states (r²SCAN), 2 runs (2 to 4 atoms): 44 to 440 s each on 16 vCPUs (AMD EPYC).", "a leg of a r²SCAN trajectory in VASP, 8 runs (104 atoms): 2,458 to 5,059 s each on 32 vCPUs (AMD EPYC).", "single points in VASP (r²SCAN, r²SCAN+rVV10, PBEsol, RPBE), 2 runs (100 to 104 atoms): 136 to 260 s each on 32 vCPUs (AMD EPYC, Intel Xeon).", "single points of a free atom or molecule in VASP, in several spin states (r²SCAN, r²SCAN+rVV10, PBEsol, RPBE) (4 atoms): 118 s on 16 vCPUs (AMD EPYC).", "r²SCAN single point in VASP, with Bader's charges by critic2 (104 atoms): 93 s on 32 vCPUs (AMD EPYC).", "single points in VASP (r²SCAN, HSE06), 2 runs (100 to 104 atoms): 398 to 1,247 s each on 32 vCPUs (AMD EPYC).", "single points of a free atom or molecule in VASP, in several spin states (r²SCAN, HSE06) (4 atoms): 168 s on 16 vCPUs (Intel Xeon)."]}